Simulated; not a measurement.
{"formula": "Mg7Cu2Ga2", "space_group": "C2/m", "property": "electric field gradients and quadrupole couplings", "method": {"name": "r²SCAN", "program": "dft", "known_error": "In our tests on 74 crystals, 83 quadrupole couplings of various elements lay typically 10% from the measured ones, and within 25% four times in five, though small ones can be far off."}, "notes": ["The gradients are for atoms at rest. Vzz is the tensor's principal value of largest size. A coupling is the size of eQVzz/h, for the isotope's tabulated quadrupole moment Q (Stone, IAEA, INDC(NDS)-0833, 2021). A site's number counts its element's sites in the structure's order."], "caution": "Some of these results are doubtful; see the notes after them.", "structure": {"cell": {"a": 7.041, "b": 8.228, "c": 7.598, "beta": 111.41}, "sites": [["Mg", "2a", 0, 0, 0], ["Mg", "4i", 0.1682, 0, 0.4378], ["Mg", "8j", 0.2188, 0.3119, 0.183], ["Cu", "4h", 0, 0.3015, 0.5], ["Ga", "4i", 0.407, 0, 0.2177]], "relaxed_in": "r²SCAN", "starting_structure": "a calculated one from the Alexandria database"}, "values": {"sites": {"Mg1": {"Vzz_1e21_V_per_m2": -1.05, "asymmetry": 0.61, "isotope": "25Mg", "quadrupole_coupling_size_MHz": 5.05, "highest_NQR_line_MHz": 1.42}, "Mg2": {"Vzz_1e21_V_per_m2": 0.97, "asymmetry": 0.8, "isotope": "25Mg", "quadrupole_coupling_size_MHz": 4.69, "highest_NQR_line_MHz": 1.28}, "Mg3": {"Vzz_1e21_V_per_m2": 0.81, "asymmetry": 0.52, "isotope": "25Mg", "quadrupole_coupling_size_MHz": 3.88, "highest_NQR_line_MHz": 1.11}, "Cu": {"Vzz_1e21_V_per_m2": 1.29, "asymmetry": 0.44, "Vzz_axis": "at 78° to its shortest bond (to Ga)", "isotope": "63Cu", "quadrupole_coupling_size_MHz": 6.86, "highest_NQR_line_MHz": 3.54}, "Ga": {"Vzz_1e21_V_per_m2": 1.83, "asymmetry": 0.89, "isotope": "69Ga", "quadrupole_coupling_size_MHz": 7.59, "highest_NQR_line_MHz": 4.26}}}, "ground_state": {"method": "r²SCAN", "program": "dft", "energy_above_hull_meV_per_atom": 79, "magnetic_order": "none"}, "notes_on_the_results": {"notes": ["By Löwdin's projections, Cu's d orbitals hold 9.83 electrons, and dxy + dx²−y² − (dxz + dyz)/2 − dz² is −0.03, with z along the axis of Vzz. These counts move charge from anions to cations, so they compare only between sites with like neighbours, and to about 0.03 electron. A positive imbalance makes Vzz more positive, but uneven p orbitals, which aren't counted, often outweigh it.", "At Mg1, Mg2, Mg3 and Ga, a coarser mesh of k-points may change the gradient by up to a quarter, or by 0.04 × 10²¹ V/m² where it is small.", "Where the asymmetry is near 1, Vzz's sign and axis say little."]}, "run_times": {"this_property": ["r²SCAN single point with electric field gradients, 2 runs (11 atoms): 7 s (432 k-points) and 16 s (1,024 k-points) on 16 vCPUs (AMD EPYC).", "r²SCAN single point (11 atoms, 432 k-points): 16 s on 16 vCPUs (AMD EPYC).", "Together these used 10 vCPU-minutes."]}}